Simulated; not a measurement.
{"formula": "MgTiIn", "space_group": "Pmmn", "property": "relaxed structure and formation energy", "method": {"name": "r²SCAN", "program": "dft", "known_error": "On alloys and other crystals with few anions or none in our tests, it missed measured formation enthalpies by 0.05 eV per atom and volumes by 1.5% on average. Its competing phases and elements may have used any of our builds. Put on one zero, their energies agreed within 0.13 meV per atom in nine of ten, but about one magnetic run in fifty ended in another state."}, "notes": ["A learned potential took the relaxation's first steps, and DFT finished it. No distortion of lower symmetry was looked for, except any that an order of spins or orbitals brings, so the crystal may be unstable against one.", "The hull is built from a list of measured and predicted phases of these elements, in the same method. Most of those were relaxed by a learned potential and then loosely by DFT, which in a few left the potential's cell as it was.", "In our tests the cohesive energies of 22 transition metals missed by 0.4 eV per atom on average, and a compound carries its elements' errors in proportion.", "The states at the Fermi level are averaged over about 0.1 eV.", "The formation energy is relative to hcp Mg, ω-Ti (lower in r²SCAN than its usual form) and tetragonal In.", "Our list of phases has no other structure of this formula, so none was compared."], "caution": "Some of these results are doubtful; see the notes after them.", "structure": {"origin_choice": 2, "cell": {"a": 3.3, "b": 3.783, "c": 9.723}, "sites": [["Mg", "2a", 0.25, 0.25, 0.0929], ["Ti", "2a", 0.25, 0.25, 0.4287], ["In", "2a", 0.25, 0.25, 0.7355]], "relaxed_in": "r²SCAN", "before_relaxation": {"source": "a calculated one from the Alexandria database", "space_group": "Pmmn", "origin_choice": 2, "cell": {"a": 3.22, "b": 3.966, "c": 9.54}, "sites": [["Mg", "2a", 0.25, 0.25, 0.0911], ["Ti", "2a", 0.25, 0.25, 0.4277], ["In", "2a", 0.25, 0.25, 0.7371]]}}, "values": {"formation_energy_eV_per_atom": -0.129, "energy_above_hull_meV_per_atom": 55, "cohesive_energy_eV_per_atom": 3.06, "band_gap_eV": 0.0, "states_at_fermi_level_per_eV_per_atom": 0.41, "unenhanced_sommerfeld_coefficient_mJ_per_K2_per_mol_of_atoms": 0.97, "density_g_per_cm3": 5.12, "volume_Å3_per_atom": 20.23, "magnetic_order": "antiferromagnetic", "kind_of_order_is_decided_in_this_method": true, "net_moment_μB_per_formula_unit": 0.0, "dimensions_of_bonding": 3, "is_polar": false, "nearest_neighbours_Å": {"Ti–Ti": 2.87, "Ti–In": 2.97, "Mg–In": 3.01}, "neighbours": {"Mg": "5 In (4 at 3.01 and 1 at 3.48 Å), 6 Mg (4 at 3.09 and 2 at 3.30 Å) and 1 Ti at 3.27 Å", "Ti": "6 Ti (4 at 2.87 and 2 at 3.30 Å), 5 In (4 at 2.97 and 1 at 2.98 Å) and 1 Mg at 3.27 Å", "In": "5 Ti (4 at 2.97 and 1 at 2.98 Å), 5 Mg (4 at 3.01 and 1 at 3.48 Å) and 2 In at 3.30 Å"}, "lowest_mixture_of_other_formulas": [{"formula": "Mg3In", "space_group": "Pm-3m", "share_of_atoms": 0.444, "formation_energy_eV_per_atom": -0.111, "structure_is_from": "the Materials Project"}, {"formula": "Ti2In", "space_group": "I4/mmm", "share_of_atoms": 0.333, "formation_energy_eV_per_atom": -0.227, "structure_is_from": "OQMD"}, {"formula": "TiIn", "space_group": "P4/mmm", "share_of_atoms": 0.222, "formation_energy_eV_per_atom": -0.263, "structure_is_from": "the Materials Project"}], "energy_above_that_mixture_meV_per_atom": 55}, "notes_on_the_results": {"notes": ["Only some starts reach its moments, and DFT often gives such a metal moments that the real one lacks, so this one's may not be real.", "In its magnetic order, a distortion strains the crystal by up to 0.9%, which is averaged out in the structure that is given."]}, "run_times": {"relaxation_and_ground_state": ["The learned potential PET-MAD, first guess at the structure, which DFT may not use (6 atoms): 13 s on 4 vCPUs (AMD EPYC).", "r²SCAN single point, 20 runs: from 6 s (6 atoms, 270 k-points, light settings) to 24 s (12 atoms, 144 k-points, spin-polarised, light settings) on 4 vCPUs (AMD EPYC), summing to 4.4 min.", "r²SCAN single point, 8 runs (spin-polarised): from 9 s (12 atoms, 144 k-points, light settings) to 30 s (24 atoms, 72 k-points, light settings) on 16 vCPUs (AMD EPYC), summing to 1.8 min.", "r²SCAN relaxation, 2 runs (6 atoms, 324 k-points): 22 s (7 steps) and 24 s (8 steps) on 4 vCPUs (AMD EPYC).", "r²SCAN relaxation, 3 runs: from 11 s (6 atoms, 720 k-points, 5 steps) to 32 s (12 atoms, 180 k-points, spin-polarised, 7 steps) on 16 vCPUs (AMD EPYC), summing to 55 s.", "r²SCAN single point with band energies (12 atoms, 384 k-points, bands at 309 k-points, spin-polarised): 44 s on 16 vCPUs (AMD EPYC).", "Together these used 77 vCPU-minutes."]}}